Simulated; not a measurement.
{"formula": "NbTe3", "space_group": "Cmcm", "property": "plasma frequency and Fermi velocity", "method": {"name": "r²SCAN+rVV10", "program": "The DFT code and BoltzTraP2 26.3.1", "known_error": "In our tests on 28 metals, its plasma frequencies missed the measured ones by 13% in the median and were mostly too high, most of all in the magnets Fe and FeSn, at 1.7 and 2.6 times the measured."}, "notes": ["BoltzTraP2 interpolated the bands from 1118 irreducible k-points. The sums over the Fermi surface are at 300 K, without spin–orbit coupling. The plasma frequency is Drude's, unscreened. All electrons are taken to have one mean free path λ, which isn't calculated. Correlations that make electrons heavier are left out."], "caution": "The crystal's structure or ground state is in some doubt; see the notes after the results.", "structure": {"cell": {"a": 5.934, "b": 20.105, "c": 3.71}, "sites": [["Nb", "4c", 0, 0.1666, 0.25], ["Te", "4c", 0, 0.7258, 0.25], ["Te", "8g", 0.2411, 0.9147, 0.25]], "relaxed_in": "r²SCAN+rVV10", "starting_structure": "a calculated one from the Alexandria database"}, "values": {"plasma_frequency_eV": 3.75, "rms_fermi_velocity_1e5_m_per_s": 6.48, "resistivity_times_mean_free_path_1e-16_ohm_m2": 25.6, "lowest_plasma_frequency_eV": 1.47, "highest_plasma_frequency_eV": 5.75, "resistivity_times_mean_free_path_along_best_axis_1e-16_ohm_m2": 12.9, "resistivity_times_mean_free_path_along_worst_axis_1e-16_ohm_m2": 112}, "ground_state": {"method": "r²SCAN+rVV10", "program": "dft", "energy_above_hull_meV_per_atom": 65, "magnetic_order": "none"}, "notes_on_the_results": {"notes": ["The plasma frequency is 5.75 eV along a, 2.64 along c and 1.47 along b, with a root mean square of 3.75. On their own k-mesh, these sums have 0.35 states per eV and atom at the Fermi level.", "The resistivity times λ is 12.9 × 10⁻¹⁶ Ω m² along a, 32.5 along c and 112 along b, with a harmonic mean of 25.6.", "The remaining notes are on the crystal's structure and ground state.", "Another structure of this formula, one built by analogy with a form of NbSe₃, in space group P2_1/m, lies 50 meV per atom below the crystal."]}, "run_times": {"this_property": ["r²SCAN+rVV10 single point with band energies, 7 runs (8 atoms, 192 k-points): from 8 s (bands at 72 k-points) to 24 s (bands at 320 k-points) on 16 vCPUs (AMD EPYC), summing to 1.9 min.", "BoltzTraP2, band interpolation and Boltzmann transport, 4 runs (8 atoms, 4 bands): from 4 s (72 irreducible k-points) to 9 s (1,118 irreducible k-points) on 4 vCPUs (AMD EPYC), summing to 22 s.", "Together these used 32 vCPU-minutes."]}}